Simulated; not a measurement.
{"formula": "TiO2", "space_group": "P4_2/mnm", "property": "the thermal expansion, the Grüneisen parameter, and the volume and bulk modulus when warm", "method": {"name": "quasi-harmonic phonons, starting from the crystal as relaxed in r²SCAN", "program": "The DFT code; the learned potential PET-OMAD; the learned potential PET-MAD; the learned potential PET-OMat", "settings": {"functional": "PBEsol", "axes": true}, "run_in": "PBEsol", "in_general": "Phonons at a few wavevectors are calculated with the crystal pulled and pushed, after relaxing it in the chosen functional. Grüneisen's relation gives the expansion, at the volume of 0 K. Further anharmonicity and magnetic disorder are left out. For 50 simple crystals at 300 K, PBEsol and r²SCAN were typically 5–10% off measurement, and one time in ten a quarter off (Adachi, 2009; Corruccini and Gniewek, 1961; others). The DFT code gives the forces and stresses. Our own scripts take the compliance and the phonons by finite differences, and sum over the modes. Learned potentials, on structures that they relaxed, usually guide the choice of wavevectors and swelling."}, "caution": "Some of these results are doubtful; see the notes after them.", "values": {"mean_linear_thermal_expansion_at_300_K_by_PBEsol_in_10⁻⁶/K": null, "mean_linear_thermal_expansion_from_300_to_1000_K_by_PBEsol_in_10⁻⁶/K": null, "mean_Grüneisen_parameter_at_300_K_by_PBEsol": null, "thermal_pressure_coefficient_at_300_K_by_PBEsol_in_MPa/K": null, "Reuss_bulk_modulus_at_300_K_by_PBEsol_in_GPa": null, "heat_capacity_at_constant_pressure_at_300_K_by_PBEsol_in_J/(K·mol_of_atoms)": null, "volume_at_300_K_with_vibrations_by_PBEsol_in_Å³_per_atom": null, "mean_linear_thermal_expansion_at_300_K_in_the_full_quasi-harmonic_approximation_by_PBEsol_in_10⁻⁶/K": null, "share_of_the_positive_part_of_the_expansion_at_300_K_that_modes_with_a_negative_Grüneisen_parameter_cancel_by_PBEsol_in_%": null, "thermal_expansion_along_a_at_300_K_by_PBEsol_in_10⁻⁶/K": null, "thermal_expansion_along_b_at_300_K_by_PBEsol_in_10⁻⁶/K": null, "thermal_expansion_along_c_at_300_K_by_PBEsol_in_10⁻⁶/K": null, "lowest_thermal_expansion_in_any_direction_at_300_K_by_PBEsol_in_10⁻⁶/K": null, "highest_thermal_expansion_in_any_direction_at_300_K_by_PBEsol_in_10⁻⁶/K": null}, "structure": {"cell": {"a": 4.597, "c": 2.953}, "sites": [["Ti", "2a", 0, 0, 0], ["O", "4f", 0.3046, 0.3046, 0]], "relaxed_in": "r²SCAN", "starting_structure": "a measured one from the Crystallography Open Database"}, "notes_on_the_results": {"notes": ["Thermal expansion, quasi-harmonic to first order, in the DFT code with PBEsol, after relaxing the crystal again in that method, to 10.32 Å³ per atom. The expansion isn't settled, since some modes change so steeply with strain that the approximation fails by 300 K, as it does near a soft mode or in a very anharmonic crystal. The mode most at fault lies at 61 cm⁻¹, with 100% of its kinetic energy on Ti, and has a Grüneisen parameter of 34.6. Taken at face value it gives a mean linear coefficient of 24.4 × 10⁻⁶/K. The numbers that follow may be far off, and aren't counted as results. The phonons are frozen waves at 3 special wavevectors, in supercells of up to 24 atoms, with the crystal pulled and pushed by up to 0.8%. The wavevectors were chosen from the lattice alone, since none of the learned potentials could guide the choice.", "At 300 K the mean linear coefficient is 24.4 × 10⁻⁶/K: 21.5 across c and 30.3 along c. The mean coefficient is 19.6 at 100 K, 22.8 at 200 K, 25.2 at 400 K and 25.7 at 500 K. By 700 K its length along an axis has changed by over 1.7%, beyond which this first-order theory isn't trusted. At face value, and if the crystal stays solid, it gives 26.1 at 700 K, 26.3 at 1000 K, 26.4 at 1300 K and an average of 25.8 from 300 to 1000 K, which isn't counted as a result. The modes and the stiffness are kept as at 0 K, so a real crystal's coefficient usually rises further when hot.", "At 300 K the coefficient is the mean Grüneisen parameter, 5.18, times the heat capacity, 3.04 J/(K cm³), over three times the bulk modulus, 214.9 GPa by Reuss's bound, all at the volume that zero-point motion gives at 0 K. The first two multiply to the thermal pressure coefficient, by which the pressure rises at fixed volume: 15.74 MPa/K. The full quasi-harmonic approximation, which lets the crystal soften as it swells, runs away by 300 K. Here the full approximation takes each frequency as a straight line in the strain. In our test on seven cubic crystals, a fifth to a third of its rise over the first-order value came from that simplification.", "The lowest third of the modes, at 163 cm⁻¹ on average and with 60% of their kinetic energy on Ti, have a Grüneisen parameter of 10.52, and add 20.3 × 10⁻⁶/K to the mean coefficient. For the middle third (349 cm⁻¹, 75% on O) those are 1.38 and 2.2, and for the highest (572 cm⁻¹, 85% on O) 1.60 and 1.8. Each parameter may be off by 0.4 or more. Modes with a negative Grüneisen parameter cancel under 1% of what the rest adds.", "If the cell were held, the thermal pressure would grow by 14.52 across c and 21.48 along c, in MPa/K. The compliances that turn that into strain, at the volume of 0 K, are S₁₁ + S₁₂ = 2.84, S₁₃ = −0.92 and S₃₃ = 2.65 per TPa.", "Zero-point motion changes the static crystal's volume by +0.88%, and warming to 300 K by a further +1.76%, which makes 10.60 Å³ per atom. That takes the bulk modulus from the static crystal's 223.3 GPa to 198.0. The heat capacity at 300 K is 19.1 J/(K·mol of atoms) at constant volume, and 21.2 at constant pressure.", "The calculated modes' frequencies follow, in cm⁻¹ at the volume of 0 K, with each one's Grüneisen parameter under an even pressure in brackets. At X, which stands for 25.0% of the zone: 2 × 48 (32), 2 × 192 (−0.53), 2 × 262 (2.77), 2 × 265 (4.04), 2 × 312 (0.52), 2 × 367 (1.06), 2 × 443 (1.59), 2 × 535 (1.29), 2 × 774 (1.63). At q = (1/2, 0, 1/4), which stands for 50.0% of the zone: 2 × 100 (13), 2 × 202 (0.02), 2 × 249 (−0.13), 2 × 300 (0.90), 2 × 354 (1.38), 2 × 408 (1.58), 2 × 446 (1.98), 2 × 534 (1.48), 2 × 718 (1.49). At R, which stands for 25.0% of the zone: 2 × 41 (52), 2 × 97 (8.44), 2 × 221 (−0.11), 2 × 312 (−0.11), 2 × 369 (1.64), 2 × 460 (2.04), 2 × 507 (0.86), 2 × 535 (1.83), 2 × 656 (1.33). Here q is in the reciprocal axes of the conventional cell.", "In DFT the crystal is stable at the wavevectors that were calculated, at the volume that it has at rest. But in the learned potentials PET-OMAD, PET-MAD and PET-OMat, which relax the structure in place of DFT, the crystal has imaginary modes of 93i, 113i and 110i cm⁻¹ at rest or under a slight strain. None of the distortions that DFT tried, frozen in with nothing relaxed, lowers its energy noticeably. If it has a very soft mode after all, DFT's wavevectors miss what that adds. Left out are defects, melting and other changes of phase, and any anharmonicity beyond the modes' shift with strain."], "on_the_method": {"caveats": ["The full quasi-harmonic approximation, which lets the crystal soften as it swells, runs away by 300 K. Here the full approximation takes each frequency as a straight line in the strain. In our test on seven cubic crystals, a fifth to a third of its rise over the first-order value came from that simplification."]}}, "run_times": {"this_calculation": ["PBEsol single point, 45 runs: from 1 s (6 atoms, 144 k-points) to 19 s (12 atoms, 192 k-points) on 4 vCPUs, summing to 6.9 min.", "PBEsol single point, 12 runs (24 atoms, 105 k-points): 9 to 23 s each on 16 vCPUs, summing to 3.2 min.", "PBEsol relaxation (6 atoms, 144 k-points, 5 steps): 4 s on 4 vCPUs (Intel Xeon).", "The learned potential PET-OMAD, relaxation, and quasi-harmonic phonons in supercells (6-atom unit cell): 41 s on 4 vCPUs (AMD EPYC).", "The learned potential PET-MAD, relaxation, and quasi-harmonic phonons in supercells (6-atom unit cell): 89 s on 4 vCPUs (AMD EPYC).", "The learned potential PET-OMat, relaxation, and quasi-harmonic phonons in supercells (6-atom unit cell): 71 s on 4 vCPUs (AMD EPYC).", "The learned potential PET-MAD, search for soft phonons and shears in small supercells, with nothing relaxed (6-atom unit cell, 23 irreducible q-points): 45 s on 4 vCPUs (AMD EPYC).", "The learned potential PET-OMat, search for soft phonons and shears in small supercells, with nothing relaxed (6-atom unit cell, 23 irreducible q-points): 31 s on 4 vCPUs (AMD EPYC).", "Together these used 98 vCPU-minutes."]}}